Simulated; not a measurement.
{"formula": "RbNa7Co2O6", "space_group": "C2/m", "property": "magnetic ordering temperature, exchange couplings and magnons", "method": {"name": "r²SCAN+U (U = 2.3 eV on Co) fit to collinear orders' energies, with a classical Monte Carlo", "program": "The DFT code and UppASD 6.0.2", "known_error": "On oxides and fluorides with a U it was mostly too low, and came within a quarter of the measured ordering temperature for 7 of 9 in our first test but only 1 of 11 in a second, where it gave 0.1 to 2 times the measured one, and it was far too high for a ferromagnetic iodide."}, "notes": ["These values belong to the calculated collinear order, which may well not be the real one, and another order would have others.", "The couplings are from the energies of collinear orders, with the relaxed crystal held. 16 runs were made, in cells of up to 32 atoms. The k-meshes have 24 to 48 points.", "The Curie–Weiss temperature is much rougher than an ordering temperature, and can have the wrong sign where couplings compete.", "A coupling's neighbours are the number of such pairs that an atom of its first site has, on average.", "With the same couplings, quantum spins S would have mean-field and Curie–Weiss temperatures (S + 1)/S times as large as these classical ones.", "With a U the couplings and magnons may still be too strong. Classical spins order too low, which can hide that in the temperature.", "The remaining notes are on the crystal's structure and ground state.", "In our tests on oxides, the gap in r²SCAN with a U missed measured ones by 0.5 eV on average, and was about as often too wide as too narrow.", "r²SCAN+U can choose the wrong magnetic order, or give one to a crystal that really has none."], "caution": "Some of these results are doubtful; see the notes after them.", "structure": {"cell": {"a": 10.708, "b": 4.357, "c": 10.724, "beta": 91.92}, "sites": [["Rb", "2a", 0, 0, 0], ["Na", "2d", 0, 0.5, 0.5], ["Na", "4i", 0.1439, 0, 0.7189], ["Na", "4i", 0.2361, 0, 0.4063], ["Na", "4i", 0.2743, 0, 0.1055], ["Co", "4i", 0.4136, 0, 0.7605], ["O", "4i", 0.3156, 0, 0.8968], ["O", "4i", 0.3236, 0, 0.6045], ["O", "4i", 0.4163, 0, 0.2734]], "relaxed_in": "r²SCAN+U (U = 2.3 eV on Co)", "starting_structure": "a measured one from the Crystallography Open Database"}, "values": {"neel_temperature_K": 5.0, "mean_field_temperature_K": 24, "curie_weiss_temperature_K": -21, "model_keeps_the_order": null, "magnon_bandwidth_meV": null, "mean_spins_with_what_they_induce_μB": {"Co": 3.0}, "chief_couplings": [{"pair": "Co–Co", "distance_Å": 4.36, "neighbours": 2, "spins": "opposed", "J_meV": -2.73}, {"pair": "Co–Co", "distance_Å": 5.4, "neighbours": 1, "spins": "parallel", "J_meV": -0.11}, {"pair": "Co–Co", "distance_Å": 5.78, "neighbours": 4, "spins": "half opposed", "J_meV": 0.32}, {"pair": "Co–Co", "distance_Å": 5.94, "neighbours": 1, "spins": "opposed", "J_meV": -0.48}, {"pair": "Co–Co", "distance_Å": 6.68, "neighbours": 2, "spins": "half opposed", "J_meV": -0.18}, {"pair": "Co–Co", "distance_Å": 6.85, "neighbours": 2, "spins": "half opposed", "J_meV": -0.01}, {"pair": "Co–Co", "distance_Å": 6.94, "neighbours": 2, "spins": "opposed", "J_meV": -0.16}]}, "ground_state": {"method": "r²SCAN+U", "program": "dft", "energy_above_hull_meV_per_atom": 0, "magnetic_order": "antiferromagnetic"}, "notes_on_the_results": {"notes": ["They are fitted to E = −Σ J e·e over pairs of unit vectors, so a positive J favours parallel spins. There are 7 couplings, out to 6.9 Å, which take in those of longer bonds. The fit misses the energies by 0.00 meV per spin, where those energies span 6.7 meV per spin.", "All of one atom's couplings add up to: Co +6.16 meV. In such a sum each counts as positive where it favours this order. In the model, parallel spins lie 5.8 meV per spin above this order, with the structure held.", "Cooled in UppASD, the model ends in a spiral or canted state, under 0.01 meV per spin below this order. That gain is 0.1% of the cooled state's energy. In that state the Co–Co pairs at 5.78 Å that are opposed in this order have a mean cosine of −0.30, and the Co–Co pairs at 5.78 Å that are parallel in this order have a mean cosine of +0.42. The gain is under twice what the fit misses its own energies by, so it doesn't show which state is really lower.", "In a classical Monte Carlo (UppASD) the cooled state orders at 5.0 K, against 24 K in mean field. That state isn't the collinear order that was calculated, but is nearly level with it and has no net moment either, so its temperatures are taken for the crystal's. In one direction its order has next to no stiffness, since its layers or chains are hardly coupled or since couplings cancel, and a lone layer or chain of such spins never quite orders. So the Monte Carlo's figure is only an estimate: the temperature at which the order spreads across the finite sample that was simulated, or across one of its layers. Whether and where the real crystal orders would depend on its anisotropy and on quantum fluctuations, which are left out."]}, "run_times": {"this_property": ["r²SCAN+U single point, 14 runs (32 atoms, 24 k-points, spin-polarised): 12 to 31 s each on 16 vCPUs, summing to 4.1 min.", "r²SCAN+U single point, 2 runs (16 atoms, 48 k-points, spin-polarised): 17 to 37 s each on 4 vCPUs (AMD EPYC).", "UppASD, classical Heisenberg Monte Carlo temperature scan with the model's ground state and spin waves (4 spins and 28 couplings per cell, supercells of some thousands of spins): 38 s on 16 vCPUs (Intel Xeon).", "Together these used 80 vCPU-minutes."]}}